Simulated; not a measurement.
{"material": "amorphous Nb₅₁Ta₃₇La₁₂ oxide", "family": "optical oxide films and glasses", "design": {"base": "Nb", "second": "Ta", "second_percent": 37, "third": "La", "third_percent": 12, "fourth": null, "fourth_percent": 0}, "nominal_atomic_percent": {"La": 3.55, "Nb": 15.09, "O": 70.41, "Ta": 10.95}, "method": "One cell of this glass, which learned potentials quenched from the melt and DFT then relaxed. One cell's values scatter about the glass's. Springs kept the hot anions from pairing. So fast a quench leaves more disorder than a real glass has, and the composition may really crystallise or unmix. VASP then calculated the cells in r²SCAN+rVV10 at one k-point, without spin. A cell counts as relaxed if no force is over 0.15 eV/Å. A learned potential proposes how the ions follow a strain or a field, and directions in which it slides are pinned. That can leave one cell's modulus a fifth too high. The moduli are Voigt's averages, an upper bound. Neighbours are counted within 1.32 times the cation's usual distance to its three nearest anions, and their means are over the cations. The mean bond length averages each kind of bond's median. The formation energy is from the elements' crystals and molecules, whose runs had their own cutoff and k-meshes, with no correction. The electrons' responses are plain r²SCAN's. The spectrum is of independent electrons on a finer mesh, with the empty bands raised by HSE06's shift. Tauc's line is fitted where α is 30,000 to 200,000 per cm, and no gap is given where it ends well below the cells' lowest transitions. The index is at 633 nm, from ε∞ in a finite field, with that spectrum's dispersion.", "check_against_measurements": {"summary": "Against measurements on dense films and bulk glasses of oxides and oxynitrides, this method's mean error, and its root-mean-square error in a change, were: density 1% low and 5% (45 cases); Young's modulus 18% low and 21% (29 cases); index 1% high and 3% (34 cases); dielectric constant κ 3% low and 37% (76 cases); Tauc gap 13% low and 23% (31 cases, and 1 with no value). Over amorphous materials of all sorts, they were 1% high and 2% for 50 bond lengths, and 1% high and 13% for 53 coordination numbers. No formation energy or thermal conductivity was compared.", "properties": {"density": {"bar": "met", "least_change_taken_as_resolved": "12%"}, "Young's modulus": {"bar": "missed, with an error in a change of 21% (23% among films), against a bar of 11% and 64% for predicting no change", "least_change_taken_as_resolved": "26%"}, "refractive index": {"bar": "missed, with an error in a change of 4.1% among films, against a bar of 3.5% and 19% for predicting no change", "least_change_taken_as_resolved": "7%"}, "dielectric constant κ": {"bar": "missed, with an error in a change of 37% (45% among films), against a bar of 15% and 90% for predicting no change", "least_change_taken_as_resolved": "57%"}, "Tauc gap": {"bar": "missed, with an error in a change of 23%, against a bar of 9% and 39% for predicting no change", "least_change_taken_as_resolved": "26%"}, "mean bond length": {"bar": "missed, with an error in a change of 2.7% among films, against a bar of 2% and 22% for predicting no change", "least_change_taken_as_resolved": "4%"}, "mean coordination number": {"bar": "missed, with an error in a change of 13% (15% among films), against a bar of 10% and 69% for predicting no change", "least_change_taken_as_resolved": "17%"}}}, "atoms_in_the_cell": {"La": 4, "Nb": 15, "O": 71, "Ta": 11}, "density_g_per_cm3": 5.857, "youngs_modulus_gpa": 83.67, "mean_coordination": 5.9, "mean_bond_length_angstrom": 2.047, "formation_energy_ev_per_atom": -3.052, "static_dielectric_constant": 23.371, "refractive_index": 2.136, "tauc_gap_ev": 4.521, "bulk_modulus_gpa": 71.069, "shear_modulus_gpa": 32.087, "electronic_dielectric_constant": 4.357, "hse06_gap_between_levels_at_gamma_ev": 4.469, "failures": [], "structure_from_the_learned_potential": {"cubic_cell_side_angstrom": 11.316, "positions_angstrom": {"La": [[2.372, 0.793, 1.719], [2.073, 7.821, 4.672], [1.196, 0.219, 5.937], [7.529, 6.593, 10.777]], "Nb": [[10.199, 6.423, 2.681], [7.311, 11.295, 9.26], [10.428, 10.778, 0.663], [9.74, 9.585, 4.629], [2.119, 4.632, 2.087], [9.226, 8.341, 8.134], [0.267, 3.326, 7.517], [7.029, 3.229, 9.581], [4.659, 7.144, 2.112], [5.888, 4.177, 1.546], [4.376, 9.655, 10.674], [9.717, 1.974, 5.227], [6.339, 3.318, 4.993], [7.857, 9.314, 2.208], [1.656, 0.727, 9.584]], "O": [[11.098, 7.949, 8.083], [0.249, 7.779, 2.472], [1.04, 11.061, 8.22], [1.924, 6.923, 8.96], [6.909, 7.001, 5.52], [2.367, 5.186, 4.219], [0.748, 5.068, 6.498], [2.524, 0.508, 4.053], [5.35, 5.993, 7.671], [6.818, 2.485, 1.927], [4.593, 1.209, 2.68], [9.19, 6.155, 1.256], [2.275, 4.399, 0.158], [6.221, 6.073, 1.382], [4.292, 8.41, 8.884], [0.259, 9.671, 4.736], [6.877, 10.95, 1.821], [3.044, 1.976, 10.178], [11.257, 6.99, 4.896], [4.306, 11.224, 0.499], [2.768, 7.627, 2.003], [0.643, 0.564, 11.193], [1.008, 10.214, 1.821], [8.725, 10.048, 8.718], [11.142, 4.812, 8.896], [4.348, 5.716, 10.158], [2.654, 9.307, 6.567], [7.435, 7.578, 8.395], [7.168, 4.136, 11.299], [7.115, 4.275, 6.383], [0.673, 6.888, 11.233], [6.07, 11.107, 7.991], [2.114, 2.932, 2.531], [8.104, 2.654, 4.52], [4.742, 10.021, 4.127], [4.484, 7.391, 4.027], [5.276, 3.298, 9.167], [2.9, 4.454, 8.439], [5.824, 1.511, 5.122], [0.347, 5.156, 2.302], [3.503, 10.847, 9.163], [2.519, 9.262, 11.089], [9.137, 8.117, 3.329], [8.084, 8.632, 0.601], [7.503, 9.675, 4.382], [5.416, 9.069, 6.461], [3.115, 6.357, 6.579], [6.556, 1.374, 10.701], [9.964, 3.745, 6.327], [0.777, 2.306, 9.048], [4.435, 3.8, 5.666], [6.046, 4.345, 3.493], [6.296, 8.25, 2.712], [4.888, 8.215, 0.483], [9.301, 8.86, 6.261], [7.643, 4.879, 8.851], [9.545, 10.46, 2.397], [9.465, 5.293, 4.107], [9.561, 7.155, 9.766], [10.895, 9.205, 11.218], [7.931, 1.814, 8.693], [1.816, 2.867, 6.467], [6.234, 10.084, 10.339], [4.047, 5.267, 2.044], [9.088, 0.092, 10.992], [4.676, 3.15, 0.554], [11.034, 1.994, 4.082], [9.461, 0.06, 5.187], [3.769, 0.314, 6.376], [9.163, 6.378, 6.988], [10.809, 1.628, 6.908]], "Ta": [[4.371, 0.447, 4.467], [4.095, 10.057, 7.45], [5.902, 1.037, 1.162], [2.776, 4.592, 5.94], [0.102, 6.58, 9.456], [1.21, 8.475, 0.965], [6.055, 8.524, 4.766], [3.705, 6.567, 8.578], [7.104, 6.032, 7.188], [3.53, 3.826, 10.109], [10.337, 5.631, 5.751]]}}, "structure_relaxed_by_dft": {"cubic_cell_side_angstrom": 11.29, "positions_angstrom": {"La": [[2.379, 0.716, 1.697], [2.061, 7.802, 4.654], [1.18, 0.206, 5.925], [7.515, 6.579, 10.762]], "Nb": [[10.178, 6.384, 2.693], [7.32, 0.012, 9.222], [10.366, 10.778, 0.653], [9.749, 9.542, 4.594], [2.084, 4.569, 2.073], [9.22, 8.333, 8.113], [0.272, 3.294, 7.524], [7.001, 3.23, 9.548], [4.634, 7.141, 2.126], [5.861, 4.172, 1.544], [4.398, 9.625, 10.631], [9.692, 1.989, 5.224], [6.313, 3.311, 4.981], [7.823, 9.323, 2.194], [1.66, 0.674, 9.586]], "O": [[11.091, 7.927, 8.063], [0.339, 7.688, 2.499], [1.015, 11.002, 8.229], [1.922, 6.938, 8.971], [6.934, 6.958, 5.492], [2.337, 5.146, 4.198], [0.729, 5.046, 6.481], [2.51, 0.45, 4.025], [5.334, 6.007, 7.643], [6.822, 2.513, 1.913], [4.598, 1.219, 2.678], [9.185, 6.136, 1.251], [2.253, 4.352, 0.143], [6.203, 6.064, 1.388], [4.291, 8.401, 8.886], [0.3, 9.624, 4.715], [6.855, 10.949, 1.808], [3.049, 1.934, 10.167], [11.18, 6.973, 4.876], [4.326, 11.225, 0.478], [2.811, 7.769, 2.031], [0.611, 0.579, 11.182], [0.886, 10.208, 1.854], [8.728, 10.052, 8.675], [11.123, 4.783, 8.888], [4.314, 5.684, 10.132], [2.662, 9.293, 6.535], [7.421, 7.586, 8.375], [7.126, 4.138, 11.258], [7.09, 4.254, 6.38], [0.69, 6.895, 11.231], [6.059, 11.098, 7.961], [2.122, 2.867, 2.507], [8.064, 2.627, 4.51], [4.77, 9.999, 4.118], [4.488, 7.349, 4.053], [5.25, 3.283, 9.122], [2.877, 4.423, 8.388], [5.803, 1.505, 5.146], [0.315, 5.074, 2.276], [3.499, 10.816, 9.131], [2.506, 9.368, 11.142], [9.154, 8.099, 3.267], [8.069, 8.634, 0.588], [7.521, 9.631, 4.371], [5.43, 9.02, 6.465], [3.077, 6.341, 6.573], [6.555, 1.408, 10.651], [9.914, 3.725, 6.353], [0.822, 2.274, 9.022], [4.418, 3.784, 5.651], [5.983, 4.347, 3.483], [6.281, 8.227, 2.707], [4.881, 8.186, 0.457], [9.306, 8.838, 6.245], [7.624, 4.894, 8.837], [9.497, 10.464, 2.403], [9.43, 5.234, 4.092], [9.551, 7.141, 9.754], [10.857, 9.193, 11.188], [7.929, 1.834, 8.644], [1.797, 2.838, 6.43], [6.229, 10.098, 10.314], [3.99, 5.292, 2.011], [9.015, 0.093, 10.946], [4.656, 3.115, 0.559], [11.022, 2.098, 4.103], [9.53, 0.052, 5.145], [3.75, 0.336, 6.367], [9.148, 6.371, 7.0], [10.775, 1.606, 6.919]], "Ta": [[4.364, 0.447, 4.453], [4.11, 10.052, 7.417], [5.882, 1.07, 1.137], [2.755, 4.564, 5.932], [0.104, 6.562, 9.45], [1.182, 8.495, 0.975], [6.059, 8.48, 4.763], [3.689, 6.555, 8.549], [7.103, 6.017, 7.187], [3.508, 3.789, 10.066], [10.294, 5.597, 5.746]]}}, "run_times": ["melt and quench on the learned potential PET-MAD-S 1.6 (with VASP's single points, to correct its pressure), 6 runs (101 to 102 atoms): 9,878 to 11,920 s each on 4 vCPUs (AMD EPYC).", "r²SCAN+rVV10 relaxation in VASP, 6 runs (101 to 102 atoms): 613 to 3,065 s each on 16 vCPUs (AMD EPYC).", "r²SCAN response to a field in VASP, 4 runs (101 to 102 atoms): 2,484 to 8,393 s each on 16 vCPUs (AMD EPYC, Intel Xeon).", "r²SCAN+rVV10 force constants in VASP, 4 runs (101 to 102 atoms): 636 to 1,177 s each on 16 vCPUs (AMD EPYC, Intel Xeon).", "r²SCAN+rVV10 elastic constants in VASP, 6 runs (101 to 102 atoms): 1,484 to 2,147 s each on 16 vCPUs (AMD EPYC, Intel Xeon).", "HSE06 levels in VASP, 4 runs (101 to 102 atoms): 393 to 419 s each on 16 vCPUs (AMD EPYC, Intel Xeon).", "r²SCAN optical spectrum in VASP, 4 runs (101 to 102 atoms): 950 to 1,275 s each on 16 vCPUs (AMD EPYC, Intel Xeon).", "r²SCAN response to a field in VASP (again, by damped steps, as the Born charges had missed their sum rule) (101 atoms): 5,956 s on 16 vCPUs (AMD EPYC)."]}